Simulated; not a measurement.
{"material": "GaSe-type GaInS₂ (S–In–Ga–S from the bottom) on ZrS₂, antiparallel", "series": ["One layer on ZrS₂, antiparallel, on a common lattice: the upper layer changes", "GaSe-type GaInS₂ (S–In–Ga–S from the bottom) on one layer, antiparallel, on a common lattice: the lower layer changes"], "method": "Plane-wave PAW DFT in VASP, with static nuclei and a dipole correction, for a free-standing stack. It's relaxed in r²SCAN+rVV10 at 480 eV and 12×12 k-points, and again in each of rev-vdW-DF2, optB86b-vdW and LDA, on that method's own lattice. The layers are strained to one lattice, at which their tensions cancel, so there is no moiré. HSE06-D3(BJ) gives single points on the r²SCAN+rVV10 structures, at 350 eV and 9×9 k-points. Levels are generalised Kohn–Sham ones, on the mesh and the lines of symmetry, or for HSE06 on its mesh and at the main method's edges and valleys. Spin–orbit coupling is left out unless it's named, and starts with spin were tried in r²SCAN+rVV10. Each layer's type of structure is assumed, and it may never have been made in that form. The whole upper layer is shifted along the cell's long diagonal, and at each shift only its mean place in the plane is held. Each stacking keeps its symmetry, which in the hollows is threefold. Barriers and stresses are read from a Fourier series through those energies and slopes. Real bilayers switch by moving their walls, so the barrier gives no coercive field. The FFT grids are set by hand, so that compared runs share them, and VASP warns wherever one is under its accurate size.", "definitions": "In the eclipsed stacking the facing anions lie over each other, and the hollow ones are a third and two thirds of the cell's long diagonal from it. A stacking's letters are its planes' sites from the bottom, with capitals for the anions and a space between layers. Two layers are parallel if the sites run the same way from the first plane of each to its second. The binding energy is against the layers alone on the same lattice, per area of one interface, and a spacing is between the facing planes of atoms. The potential's step is the electrostatic potential in the vacuum above less that below, and so is positive where the dipole points up. An electron's vacuum level is that much higher below than above. The polarisation is the dipole per area, which is ε₀ times the step. The moved electrons are those that cross the middle of a gap as the layers are put together.", "known_errors": ["Against measurements, r²SCAN+rVV10's mean absolute error, as a share of their mean, is 16% for the steps of BN's and four dichalcogenides' parallel stacks of 2 to 6 layers (chiefly Wang et al., arXiv:2108.07659, and Cao et al., arXiv:2407.20303; 14 values, mostly too low; 18% in changes between like cases, with 13 of 16 the right way; mark met); 2.8% for a BN bilayer's steps up to 1.7 GPa (arXiv:2609.30491; 5 values, mostly too high; 13% in changes between like cases, with 10 of 10 the right way; mark met); 6% for the splittings at K between the layers of WSe₂ (2 values; 36% in changes between like cases, with 1 of 1 the right way; mark met); 7% for bilayers' shear modes (10 values, mostly too low; 29% in changes between like cases, with 4 of 4 the right way; mark met); 6% for their breathing modes (7 values, mostly too low; 48% in changes between like cases, with 5 of 5 the right way; mark met); 51% for a shear wall's width in WS₂ (Weston et al., arXiv:1911.12664, who don't define it; 1 value, too high; mark missed); 0.3% for hexagonal layers' lattice constants, against their bulk crystals' (11 values, mostly too high; 2.2% in changes between like cases, with 53 of 53 the right way; mark met); 1.6% for the distances between layers' middles, against their bulk crystals' (13 values, mostly too high; 3.4% in changes between like cases, with 67 of 67 the right way; mark met). The marks are our own, and were set beforehand.", "Barriers and binding energies weren't checked against measurements. In an early sample of these bilayers, the bridge's energy differs from the RPA's by 6% (40 cases, and 30% at worst) in r²SCAN+rVV10, and by 77% (40 cases, mostly above, and 124% at worst) in HSE06-D3(BJ). Neither the RPA nor HSE06-D3(BJ) has its own spacings, on which that energy depends steeply.", "The LDA has no long-range dispersion. Its binding energies in an early sample of bilayers differ from r²SCAN+rVV10's by 34% (144 cases, mostly below, and 50% at worst).", "In an early sample, Quantum ESPRESSO differs from VASP by 7% (47 cases, mostly below, and at worst −9.9 against +1.9 mV) in the step, and 11% (56 cases, mostly below, and 18% at worst) in the bridge's energy. Each such percentage is the sum of the differences' sizes over the sum of the values'. A later case can differ by more than the sample's worst.", "A Janus layer's own step differs between the codes through Quantum ESPRESSO's potentials, which were made for PBE. In one MoSSe layer its step is 11% under VASP's with PseudoDojo's and 5% over with SG15's, while harder potentials move VASP's by under 2%.", "Band edges and gaps weren't checked against measurements. These methods' gaps, HSE06's included, are usually under a free layer's quasiparticle gap."], "layers_from_the_bottom": [{"layer": "ZrS₂", "structure": "octahedral (T)", "r²SCAN+rVV10": {"own_lattice_constant_A": 3.677, "strain_percent": 0.45, "size_of_its_own_step_V": 0.0}}, {"layer": "GaSe-type GaInS₂ (S–In–Ga–S from the bottom)", "structure": "of GaSe's type", "r²SCAN+rVV10": {"own_lattice_constant_A": 3.709, "strain_percent": -0.44, "size_of_its_own_step_V": 0.424}}], "symmetry": "The two hollow stackings aren't related by symmetry, so they can differ in energy, and their dipoles needn't be opposite.", "lattice_constant_A": {"r²SCAN+rVV10": 3.693, "rev-vdW-DF2": 3.695, "optB86b-vdW": 3.688, "LDA": 3.634}, "binding_energy_in_the_lower_hollow_meV_per_A2": {"r²SCAN+rVV10": 16.13, "LDA": 10.88}, "stackings": {"first hollow": {"sites": "AbC AccA", "spacing_A": {"r²SCAN+rVV10": 3.042, "rev-vdW-DF2": 2.966, "optB86b-vdW": 2.973, "LDA": 2.828}, "potential's_step_mV": {"r²SCAN+rVV10": 419.7, "rev-vdW-DF2": 371.1, "optB86b-vdW": 386.4, "LDA": 422.0, "HSE06-D3(BJ)": 422.8}, "upward_force_left_on_the_upper_layer_eV_per_A_per_cell": {"HSE06-D3(BJ)": -0.091}, "electrons_moved_up_1e12_per_cm2": {"r²SCAN+rVV10": [-0.07]}, "shear_mode_of_rigid_layers_per_cm": {"r²SCAN+rVV10": 17.2, "rev-vdW-DF2": 17.2, "optB86b-vdW": 17.1, "LDA": 18.0}, "breathing_mode_of_rigid_layers_per_cm": {"r²SCAN+rVV10": 34.5, "rev-vdW-DF2": 35.4, "optB86b-vdW": 35.1, "LDA": 37.6}, "gap_eV": {"r²SCAN+rVV10": 1.412, "rev-vdW-DF2": 1.13, "rev-vdW-DF2 with spin–orbit coupling": 1.119, "optB86b-vdW": 1.144, "LDA": 0.978, "HSE06": 1.903}, "valence_and_conduction_edges_against_the_vacuum_above_eV": {"r²SCAN+rVV10": [-6.27, -4.858], "rev-vdW-DF2": [-6.217, -5.087], "rev-vdW-DF2 with spin–orbit coupling": [-6.207, -5.088], "optB86b-vdW": [-6.184, -5.04], "LDA": [-6.103, -5.125], "HSE06": [-6.562, -4.66]}, "their_places": {"r²SCAN+rVV10": ["0.21 of the way from Γ to K, with 26% and 74% on the layers from the bottom", "M, with 99% and 1% on the layers from the bottom"], "rev-vdW-DF2 with spin–orbit coupling": ["0.24 of the way from Γ to K, with 34% and 66% on the layers from the bottom", "M, with 99% and 1% on the layers from the bottom"], "HSE06": ["0.21 of the way from Γ to K, with 24% and 76% on the layers from the bottom", "M, with 99% and 1% on the layers from the bottom"]}}, "second hollow": {"sites": "AbC BaaB", "energy_over_the_first_hollow_meV_per_cell": {"r²SCAN+rVV10": 12.61, "optB86b-vdW": 13.62, "LDA": 21.11, "HSE06-D3(BJ)": 15.97}, "spacing_A": {"r²SCAN+rVV10": 3.115, "rev-vdW-DF2": 3.035, "optB86b-vdW": 3.041, "LDA": 2.916}, "potential's_step_mV": {"r²SCAN+rVV10": 396.7, "rev-vdW-DF2": 331.5, "optB86b-vdW": 346.5, "LDA": 357.5, "HSE06-D3(BJ)": 409.4}, "upward_force_left_on_the_upper_layer_eV_per_A_per_cell": {"HSE06-D3(BJ)": -0.093}, "electrons_moved_up_1e12_per_cm2": {"r²SCAN+rVV10": [0.73]}, "shear_mode_of_rigid_layers_per_cm": {"r²SCAN+rVV10": 13.5, "rev-vdW-DF2": 13.4, "optB86b-vdW": 13.5, "LDA": 12.1}, "breathing_mode_of_rigid_layers_per_cm": {"r²SCAN+rVV10": 32.0, "rev-vdW-DF2": 32.8, "optB86b-vdW": 32.8, "LDA": 33.1}, "gap_eV": {"r²SCAN+rVV10": 1.407, "rev-vdW-DF2": 1.112, "rev-vdW-DF2 with spin–orbit coupling": 1.102, "optB86b-vdW": 1.127, "LDA": 0.957, "HSE06": 1.907}, "valence_and_conduction_edges_against_the_vacuum_above_eV": {"r²SCAN+rVV10": [-6.285, -4.878], "rev-vdW-DF2": [-6.235, -5.123], "rev-vdW-DF2 with spin–orbit coupling": [-6.227, -5.124], "optB86b-vdW": [-6.203, -5.076], "LDA": [-6.138, -5.181], "HSE06": [-6.578, -4.67]}, "their_places": {"r²SCAN+rVV10": ["0.24 of the way from Γ to K, with 25% and 75% on the layers from the bottom", "M, with 99% and 1% on the layers from the bottom"], "rev-vdW-DF2 with spin–orbit coupling": ["0.24 of the way from Γ to K, with 32% and 68% on the layers from the bottom", "M, with 99% and 1% on the layers from the bottom"], "HSE06": ["0.24 of the way from Γ to K, with 24% and 76% on the layers from the bottom", "M, with 99% and 1% on the layers from the bottom"]}}, "bridge": {"sites": "midway between the hollows", "energy_over_the_first_hollow_meV_per_cell": {"r²SCAN+rVV10": 18.94, "LDA": 22.13, "HSE06-D3(BJ)": 27.1}, "spacing_A": {"r²SCAN+rVV10": 3.171, "LDA": 2.965}, "potential's_step_mV": {"r²SCAN+rVV10": 428.4, "LDA": 426.7, "HSE06-D3(BJ)": 433.4}, "upward_force_left_on_the_upper_layer_eV_per_A_per_cell": {"HSE06-D3(BJ)": -0.09}}, "eclipsed": {"sites": "AbC CbbC", "energy_over_the_first_hollow_meV_per_cell": {"r²SCAN+rVV10": 70.31, "optB86b-vdW": 70.87, "LDA": 61.53, "HSE06-D3(BJ)": 106.87}, "spacing_A": {"r²SCAN+rVV10": 3.632, "rev-vdW-DF2": 3.522, "optB86b-vdW": 3.519, "LDA": 3.412}, "potential's_step_mV": {"r²SCAN+rVV10": 499.0, "rev-vdW-DF2": 469.5, "optB86b-vdW": 481.1, "LDA": 555.6, "HSE06-D3(BJ)": 495.1}, "upward_force_left_on_the_upper_layer_eV_per_A_per_cell": {"HSE06-D3(BJ)": -0.082}}}, "sliding_between_the_hollows": {"change_in_the_step_from_the_first_to_the_second_mV": {"r²SCAN+rVV10": -23.0, "rev-vdW-DF2": -39.6, "optB86b-vdW": -40.0, "LDA": -64.5, "HSE06-D3(BJ)": -13.5}, "half_the_change_in_polarisation_pC_per_m": {"r²SCAN+rVV10": 0.102, "rev-vdW-DF2": 0.175, "optB86b-vdW": 0.177, "LDA": 0.286, "HSE06-D3(BJ)": 0.06}, "methods_agree_on_that_change's_sign": "yes", "methods_agree_on_the_lower_hollow": "yes", "barrier_from_the_lower_hollow_meV_per_cell": {"r²SCAN+rVV10": 19.69, "LDA": 24.61}, "barrier_from_the_lower_hollow_meV_per_A2": {"r²SCAN+rVV10": 1.667, "LDA": 2.152}, "barrier_from_the_higher_hollow_meV_per_cell": {"r²SCAN+rVV10": 7.08, "LDA": 3.5}, "largest_shear_stress_out_of_the_lower_hollow_MPa": {"r²SCAN+rVV10": 339.0, "optB86b-vdW": 349.0, "LDA": 403.0}}, "r²SCAN+rVV10_along_the_long_diagonal": {"shift_from_the_eclipsed_stacking_A": [0.0, 1.066, 2.132, 2.665, 3.198, 3.731, 4.264, 5.331], "energy_meV_per_cell": [70.31, 43.99, 0.0, 9.23, 18.94, 17.59, 12.61, 46.37], "spacing_A": [3.632, 3.37, 3.042, 3.103, 3.171, 3.156, 3.115, 3.392], "potential's_step_mV": [499.0, 475.1, 419.7, 427.7, 428.4, 411.5, 396.7, 467.6]}, "r²SCAN+rVV10_structure_in_the_first_hollow": {"cell_A": [[3.1984, -1.8466, 0.0], [3.1984, 1.8466, 0.0], [0.0, 0.0, 25.0]], "fractional_positions": {"S": "0.0000 0.0000 0.2828; 0.6667 0.6667 0.3976; 0.0000 0.0000 0.5192; 0.0000 0.0000 0.7161", "Zr": "0.3333 0.3333 0.3401", "In": "0.6667 0.6667 0.5702", "Ga": "0.6667 0.6667 0.6749"}}, "run_times": ["r²SCAN+rVV10 relaxation in VASP, 10 runs (3 to 4 atoms): 58 to 598 s each on 8 vCPUs (AMD EPYC, Intel Xeon).", "r²SCAN+rVV10 relaxation in VASP, 10 runs (4 to 7 atoms): 334 to 889 s each on 16 vCPUs (AMD EPYC).", "r²SCAN+rVV10 single point and bands in VASP, 2 runs (7 atoms): 227 to 369 s each on 32 vCPUs (AMD EPYC).", "r²SCAN+rVV10 single points in VASP, 2 runs (7 atoms): 738 to 972 s each on 16 vCPUs (AMD EPYC, Intel Xeon).", "rev-vdW-DF2 relaxation in VASP, 13 runs (3 to 7 atoms): 32 to 671 s each on 8 vCPUs (AMD EPYC, Intel Xeon).", "rev-vdW-DF2 relaxation in VASP, 5 runs (7 atoms): 293 to 717 s each on 16 vCPUs (AMD EPYC).", "rev-vdW-DF2 single point and bands in VASP, 2 runs (7 atoms): 149 to 264 s each on 16 vCPUs (AMD EPYC, Intel Xeon).", "rev-vdW-DF2 single point and bands with spin–orbit coupling in VASP, 2 runs (7 atoms): 900 to 953 s each on 32 vCPUs (AMD EPYC).", "rev-vdW-DF2 single points in VASP, 2 runs (7 atoms): 573 to 705 s each on 8 vCPUs (AMD EPYC, Intel Xeon).", "optB86b-vdW relaxation in VASP, 13 runs (3 to 7 atoms): 43 to 451 s each on 8 vCPUs (AMD EPYC, Intel Xeon).", "optB86b-vdW relaxation in VASP, 5 runs (7 atoms): 469 to 719 s each on 16 vCPUs (AMD EPYC).", "optB86b-vdW single point and bands in VASP, 2 runs (7 atoms): 260 to 277 s each on 16 vCPUs (AMD EPYC).", "optB86b-vdW single points in VASP, 2 runs (7 atoms): 599 to 745 s each on 8 vCPUs (AMD EPYC).", "LDA relaxation in VASP, 13 runs (3 to 7 atoms): 25 to 266 s each on 8 vCPUs (AMD EPYC, Intel Xeon).", "LDA relaxation in VASP, 5 runs (7 atoms): 364 to 775 s each on 16 vCPUs (AMD EPYC).", "LDA single point and bands in VASP, 2 runs (7 atoms): 83 to 192 s each on 16 vCPUs (AMD EPYC, Intel Xeon).", "LDA single points in VASP, 2 runs (7 atoms): 273 to 458 s each on 8 vCPUs (AMD EPYC).", "HSE06-D3(BJ) single point in VASP, 4 runs (7 atoms): 993 to 2,016 s each on 32 vCPUs (AMD EPYC, Intel Xeon).", "r²SCAN+rVV10 single points with spin in VASP, 2 runs (7 atoms): 419 to 453 s each on 16 vCPUs (AMD EPYC, Intel Xeon).", "r²SCAN+rVV10 single points of the layers, together and alone, in VASP, 2 runs (7 atoms): 253 to 294 s each on 16 vCPUs (AMD EPYC).", "r²SCAN+rVV10 relaxation in VASP (7 atoms): 544 s on 32 vCPUs (AMD EPYC)."]}